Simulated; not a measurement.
{"formula": "KCuPu2S4", "space_group": "Cmcm", "property": "relaxed structure and formation energy", "method": {"name": "r²SCAN", "program": "dft", "known_error": "On compounds of Pa to Cm in our tests, with or without rVV10, it missed over 50 measured formation enthalpies by 0.07 to 0.08 eV per atom and 147 volumes by 2.2% on average."}, "notes": ["A learned potential took the relaxation's first steps, and DFT finished it. No distortion of lower symmetry was looked for, except any that an order of spins or orbitals brings, so the crystal may be unstable against one.", "The values with spin–orbit coupling rest on a further run, with no atom moved and the spins started along c. All the others leave it out. With Pa to Cm we haven't tested the coupling's effect on the formation energy against measurement, and it can differ much between functionals and between programs.", "The hull is built from a list of measured and predicted phases of these elements, in the same method. Most of those were relaxed by a learned potential and then loosely by DFT, which in a few left the potential's cell as it was.", "In our tests the cohesive energies of 22 transition metals missed by 0.4 eV per atom on average, and a compound carries its elements' errors in proportion.", "In our tests the cohesive energies of Th to Cm missed by up to 1 eV per atom.", "The density takes Pu's mass number as 244.", "A label such as S1 counts that element's sites, in the structure's order.", "The formation energy is relative to bcc K, fcc Cu, distorted δ-Pu (not its usual form, antiferromagnetic in r²SCAN, unlike the real metal) and orthorhombic S₈.", "Our list of phases has no other structure of this formula, so none was compared.", "A partly filled 5f shell has several states in r²SCAN, and a calculation can end in one that is up to 0.1 eV per atom above the lowest, with another gap and another ranking of the magnetic orders.", "The moments on plutonium are the spins alone, without the orbital moment, which opposes the spin and is usually as large or larger. The real moments on plutonium, and their order, may be quite different, or they may vanish. With five 5f electrons plutonium's real moment is about 1 μB at most, and with six it is zero, so a larger spin here doesn't mean a larger real moment.", "Plutonium has no stable isotope, so this crystal is radioactive.", "r²SCAN can choose the wrong magnetic order, or give one to a crystal that really has none."], "caution": "Some of these results are doubtful; see the notes after them.", "values": {"formation_energy_eV_per_atom": -1.76, "energy_above_hull_meV_per_atom": 0, "cohesive_energy_eV_per_atom": 4.64, "band_gap_eV": 0.44, "gap_is_direct": false, "least_direct_gap_eV": 0.46, "density_g_per_cm3": 6.23, "volume_Å3_per_atom": 23.97, "magnetic_order": "antiferromagnetic", "kind_of_order_is_decided_in_this_method": true, "net_moment_μB_per_formula_unit": 0.0, "formation_energy_with_spin_orbit_eV_per_atom": -1.737, "band_gap_with_spin_orbit_eV": 0.36, "dimensions_of_bonding": 3, "is_polar": false, "nearest_neighbours_Å": {"Cu–S": 2.31, "Pu–S": 2.76, "K–S": 3.18}, "neighbours": {"K": "8 S (2 at 3.18, 4 at 3.30 and 2 at 3.75 Å) and 3 Cu (1 at 3.75 and 2 at 3.76 Å) [1 more S at 4.46 Å]", "Cu": "4 S (2 at 2.31 and 2 at 2.38 Å) [CuS₄ tetrahedron, angles 108 to 115°]", "Pu": "6 S at 2.76 to 2.85 Å [PuS₆ octahedron, angles 84 to 95°]", "S1": "4 Pu at 2.85 Å and 2 K at 3.75 Å", "S2": "2 Cu at 2.38 Å (115° apart), 2 Pu at 2.76 Å and 2 K at 3.18 Å", "S3": "1 Cu at 2.31 Å, 3 Pu (2 at 2.77 and 1 at 2.82 Å) and 2 K at 3.30 Å"}, "shortest_distances_of_other_pairs_Å": {"Cu–Pu": 3.32}, "lowest_mixture_of_other_formulas": [{"formula": "KCuPuS3", "space_group": "Cmcm", "share_of_atoms": 0.375, "formation_energy_eV_per_atom": -1.509, "structure_is_by_analogy": true}, {"formula": "Pu2S3", "space_group": "Pnma", "share_of_atoms": 0.312, "formation_energy_eV_per_atom": -2.167, "structure_is_by_analogy": true}, {"formula": "KPuS2", "space_group": "R-3m", "share_of_atoms": 0.25, "formation_energy_eV_per_atom": -1.993, "structure_is_by_analogy": true}, {"formula": "Cu", "share_of_atoms": 0.062}], "energy_above_that_mixture_meV_per_atom": -19}, "structure": {"cell": {"a": 4.019, "b": 13.859, "c": 13.773}, "sites": [["K", "4c", 0, 0.1081, 0.25], ["Cu", "4c", 0, 0.8375, 0.25], ["Pu", "8f", 0, 0.3672, 0.0602], ["S", "4a", 0, 0, 0], ["S", "4c", 0, 0.4299, 0.25], ["S", "8f", 0, 0.2602, 0.6137]], "relaxed_in": "r²SCAN", "before_relaxation": {"source": "a calculated one from the Alexandria database", "space_group": "Cmcm", "cell": {"a": 3.997, "b": 13.629, "c": 13.697}, "sites": [["K", "4c", 0, 0.1067, 0.25], ["Cu", "4c", 0, 0.8355, 0.25], ["Pu", "8f", 0, 0.3667, 0.0597], ["S", "4a", 0, 0, 0], ["S", "4c", 0, 0.4271, 0.25], ["S", "8f", 0, 0.2613, 0.6107]]}}, "notes_on_the_results": {"notes": ["Through its 4 S, Cu shares edges with 4 Pu, and corners with 2 Cu (Cu–S–Cu 115°) and 2 Pu. Through its 6 S, Pu shares edges with 2 Cu and 5 Pu, and corners with 1 Cu and 3 Pu (Pu–S–Pu 143 to 180°). That count leaves out K.", "The relaxed crystal is itself among the listed phases, one from Alexandria.", "Its gap is called direct or indirect in the zone of the magnetic cell, which is twice as large as the crystal's primitive cell and folds its bands. r²SCAN puts the filled 5f levels of plutonium too high and the empty ones too low, so the real gap may be much wider than r²SCAN's.", "Spin–orbit coupling changes the gap by at most a third, and on average narrows the direct gaps by under a third of the least one, so the bands are taken not to be inverted by it. Its band edges weren't searched for again with spin–orbit coupling, so its gap with that may be too wide."]}, "run_times": {"relaxation_and_ground_state": ["The learned potential PET-OMat, first guess at the structure, which DFT may not use (16 atoms): 15 s on 4 vCPUs (Intel Xeon).", "r²SCAN single point (16 atoms, 24 k-points, spin-polarised): 2.4 min on 4 vCPUs (Intel Xeon).", "r²SCAN single point, 16 runs (spin-polarised): from 70 s (16 atoms, 180 k-points, light settings) to 16 min (32 atoms, 90 k-points, light settings) on 16 vCPUs (Intel Xeon), summing to 79 min.", "r²SCAN relaxation, 6 runs (spin-polarised): from 5.1 min (16 atoms, 96 k-points, 2 steps) to 12 min (16 atoms, 80 k-points, 11 steps) on 16 vCPUs (Intel Xeon), summing to 52 min.", "r²SCAN single point with band energies, 3 runs (32 atoms, spin-polarised): from 1.7 min (20 k-points, bands at 13 k-points) to 4.2 min (48 k-points, bands at 66 k-points) on 16 vCPUs (Intel Xeon), summing to 9.1 min.", "r²SCAN+SOC single point with band energies (32 atoms, 20 k-points, bands at 13 k-points): 32 min on 16 vCPUs (Intel Xeon).", "Together these used 46 vCPU-hours."]}}